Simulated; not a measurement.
{"formula": "Rb2In2As2O", "space_group": "C2/m", "property": "refractive index and optical absorption", "method": {"name": "r²SCAN+rVV10 by independent particles, moved to HSE06's gap, without excitons, local fields, phonons or spin–orbit coupling", "program": "dft", "known_error": "In our tests on 54 crystals with direct gaps over 1.2 eV, it missed the refractive index measured below the gap by 3% on average, while Abbe numbers were about a quarter too high, and absorption near the edge was often only half the measured."}, "notes": ["The onsets share the error of HSE06's gap. In our tests on 150 semiconductors to which it gave 1 to 4 eV, HSE06 missed the measured gap by 0.3 eV on average, and was up to about 1 eV too narrow in ionic ones.", "The remaining notes are on the crystal's structure and ground state.", "The gap of an oxide of Zn, Cd, In or tetravalent Sn in r²SCAN+rVV10 is often half the real one."], "caution": "Some of these results are doubtful; see the notes after them.", "structure": {"cell": {"a": 12.992, "b": 4.281, "c": 7.939, "beta": 121.1}, "sites": [["Rb", "4i", 0.4474, 0, 0.6915], ["In", "4i", 0.178, 0, 0.0694], ["As", "4i", 0.1924, 0, 0.7365], ["O", "2a", 0, 0, 0]], "relaxed_in": "r²SCAN+rVV10", "starting_structure": "a calculated one from the Alexandria database"}, "values": {"refractive_index_at_long_wavelengths": 2.62, "electronic_permittivity": 6.84, "refractive_index_at_589_nm": 3.03, "refractive_index_at_589_nm_by_polarisation": {"at 10° from a": 2.66, "nearly perpendicular to the ab plane": 3.01, "along b": 3.39}, "birefringence_at_long_wavelengths": 0.44, "birefringence_at_589_nm": 0.729, "abbe_number": null, "onset_of_direct_absorption_at_1_per_μm_eV": 1.64, "onset_above_band_gap_eV": 0.04, "onset_of_direct_absorption_at_10_per_μm_eV": 2.74, "direct_absorption_at_589_nm_per_μm": 4.3, "efficiency_of_an_ideal_solar_cell_0.5_μm_thick_by_direct_absorption_percent": 28.2}, "ground_state": {"method": "r²SCAN+rVV10", "program": "dft", "energy_above_hull_meV_per_atom": 0, "magnetic_order": "none"}, "notes_on_the_results": {"notes": ["Every transition is moved up by 0.31 eV, which makes the least direct gap 1.60 eV, as in HSE06. That is also its band gap.", "The transition across r²SCAN+rVV10's least direct gap, at Γ, is allowed: its Kane energy 2|p|²/m is 4.60 eV, as a mean over polarisations. That is summed over the 2 transitions within about 0.03 eV of the lowest.", "Some polarisation reaches 1 per μm at 1.62 eV, and at 2.36 eV all of them do, a spread of 0.74 eV. The first polarisation lies along b and the last along a, 90° apart.", "Up to 9 eV, the mean ε₂, smoothed by 0.1 eV, has peaks of 8.7 at 3.3 eV, 9.5 at 5.0 eV and 8.7 at 5.9 eV.", "Light of 589 nm lies above the direct gap, so the index there is the real part of a complex one, which we haven't tested and which can change fast with the wavelength. The mean index rises by 0.2118 from 656 to 486 nm, for an Abbe number of 9.6, which doesn't count, since the crystal absorbs at or near those wavelengths.", "Sunlight (AM1.5G) offers 25.6 mA/cm² above the band gap of 1.60 eV, of which a film 500 nm thick on a mirror, with no reflection at its front, absorbs 23.6. With only the radiative loss of a perfect absorber with that gap, a film's efficiency would be 28.2%.", "Spin–orbit coupling, which is left out, narrows the band gap by 0.09 eV, and may move the onsets by as much."]}, "run_times": {"this_property": ["HSE06 single point with band energies (7 atoms, 108 k-points, bands at 2 k-points): 28 s on 16 vCPUs (Intel Xeon).", "r²SCAN+rVV10 single point with independent-particle optics (7 atoms, 108 k-points, 75 bands, k·p interpolation between the k-points): 63 s on 4 vCPUs (Intel Xeon).", "r²SCAN+rVV10 single point with independent-particle optics (7 atoms, 108 k-points, 1 k-point for the optics, 12 empty bands): 40 s on 4 vCPUs (Intel Xeon).", "Together these used 14 vCPU-minutes."]}}